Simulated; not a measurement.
{"material": "amorphous Sn₅₄Ge₂₃In₂₃ oxide", "family": "amorphous oxide semiconductors", "design": {"base": "Sn", "second": "In", "second_percent": 23, "third": "Ge", "third_percent": 23, "fourth": null, "fourth_percent": 0}, "nominal_atomic_percent": {"Ge": 7.97, "In": 7.97, "O": 65.34, "Sn": 18.72}, "method": "One cell of this glass, which learned potentials quenched from the melt and DFT then relaxed. One cell's values scatter about the glass's. Springs kept the hot anions from pairing. So fast a quench leaves more disorder than a real glass has, and the composition may really crystallise or unmix. VASP then calculated the cells in r²SCAN+rVV10 at one k-point, without spin. A cell counts as relaxed if no force is over 0.15 eV/Å. A learned potential proposes how the ions follow a strain or a field, and directions in which it slides are pinned. That can leave one cell's modulus a fifth too high. The moduli are Voigt's averages, an upper bound. Neighbours are counted within 1.32 times the cation's usual distance to its three nearest anions, and their means are over the cations. The mean bond length averages each kind of bond's median. The formation energy is from the elements' crystals and molecules, whose runs had their own cutoff and k-meshes, with no correction. The electrons' responses are plain r²SCAN's. ε∞ is from our DFT code, by perturbation theory on a 3×3×3 mesh, with the cells as VASP had relaxed them. The ions' part of κ is VASP's, with Born charges from a finite field at one k-point. The spectrum is VASP's, of independent electrons on a 3×3×3 mesh, with the empty bands raised by HSE06's shift. Tauc's line is fitted where α is 30,000 to 200,000 per cm, and no gap is given where it ends well below the cells' lowest transitions. The index is at 633 nm, from our DFT code's ε∞, with that spectrum's dispersion.", "check_against_measurements": {"summary": "Against measurements on dense films and bulk glasses of oxides and oxynitrides, this method's mean error, and its root-mean-square error in a change, were: density 1% low and 5% (45 cases); Young's modulus 18% low and 21% (29 cases); index 1% high and 3% (34 cases); dielectric constant κ 3% low and 37% (76 cases); Tauc gap 13% low and 23% (31 cases, and 1 with no value). Over amorphous materials of all sorts, they were 1% high and 2% for 50 bond lengths, and 1% high and 13% for 53 coordination numbers. No formation energy or thermal conductivity was compared. Those cases had ε∞ from VASP's finite field at one k-point, so the index and κ with our DFT code's ε∞ haven't been compared with measurements.", "properties": {"density": {"bar": "met", "least_change_taken_as_resolved": "12%"}, "Young's modulus": {"bar": "missed, with an error in a change of 21% (23% among films), against a bar of 11% and 64% for predicting no change", "least_change_taken_as_resolved": "26%"}, "refractive index": {"bar": "missed, with an error in a change of 4.1% among films, against a bar of 3.5% and 19% for predicting no change", "least_change_taken_as_resolved": "7%"}, "dielectric constant κ": {"bar": "missed, with an error in a change of 37% (45% among films), against a bar of 15% and 90% for predicting no change", "least_change_taken_as_resolved": "57%"}, "mean bond length": {"bar": "missed, with an error in a change of 2.7% among films, against a bar of 2% and 22% for predicting no change", "least_change_taken_as_resolved": "4%"}, "mean coordination number": {"bar": "missed, with an error in a change of 13% (15% among films), against a bar of 10% and 69% for predicting no change", "least_change_taken_as_resolved": "17%"}}}, "atoms_in_the_cell": {"Ge": 8, "In": 8, "O": 66, "Sn": 19}, "density_g_per_cm3": 6.124, "youngs_modulus_gpa": 105.67, "mean_coordination": 5.514, "mean_bond_length_angstrom": 2.046, "formation_energy_ev_per_atom": -1.73, "static_dielectric_constant": 13.376, "refractive_index": 2.063, "bulk_modulus_gpa": 98.164, "shear_modulus_gpa": 40.009, "electronic_dielectric_constant": 4.062, "hse06_gap_between_levels_at_gamma_ev": 2.55, "failures": [], "structure_from_the_learned_potential": {"cubic_cell_side_angstrom": 10.953, "positions_angstrom": {"Ge": [[8.367, 4.592, 5.671], [10.404, 6.483, 7.424], [5.009, 6.947, 4.655], [9.898, 7.107, 0.298], [7.184, 10.487, 3.654], [6.96, 10.358, 7.824], [3.148, 10.892, 9.591], [3.054, 5.446, 6.519]], "In": [[8.931, 1.585, 4.916], [1.6, 7.891, 4.97], [4.181, 8.371, 7.658], [2.595, 7.953, 0.098], [4.289, 2.64, 3.321], [7.336, 7.067, 7.083], [6.204, 7.442, 10.167], [5.723, 3.595, 6.896]], "O": [[0.167, 6.547, 5.814], [6.473, 8.727, 8.297], [3.521, 6.299, 0.992], [1.335, 3.394, 8.433], [3.76, 9.234, 1.383], [7.926, 10.592, 5.215], [8.035, 8.017, 5.348], [5.808, 0.117, 6.769], [9.564, 3.506, 8.969], [6.645, 9.082, 0.341], [3.652, 8.017, 4.165], [2.281, 1.435, 9.969], [7.654, 2.994, 5.66], [7.049, 1.272, 3.518], [9.492, 7.977, 7.518], [6.728, 5.289, 6.015], [7.321, 0.319, 9.326], [1.819, 4.433, 5.812], [6.721, 5.741, 0.41], [2.366, 2.996, 2.341], [3.948, 4.788, 7.88], [0.867, 2.019, 4.506], [8.044, 2.966, 0.07], [4.576, 2.48, 5.407], [5.462, 7.774, 6.152], [6.907, 6.009, 8.825], [10.284, 8.234, 4.036], [9.258, 6.947, 1.908], [4.228, 5.479, 5.216], [10.275, 10.877, 4.466], [7.178, 3.079, 8.384], [9.392, 2.234, 2.889], [1.958, 4.486, 10.791], [5.738, 9.671, 3.141], [8.846, 8.124, 10.248], [10.171, 3.888, 5.341], [0.761, 0.484, 1.998], [8.69, 10.481, 7.455], [0.455, 5.962, 8.698], [1.535, 6.314, 3.491], [2.642, 7.161, 6.778], [10.189, 9.875, 0.804], [4.164, 7.852, 9.64], [8.989, 5.434, 7.143], [6.041, 3.338, 2.213], [6.216, 6.818, 3.39], [0.657, 9.452, 6.225], [3.366, 10.31, 7.923], [9.564, 5.452, 10.619], [1.83, 9.917, 10.32], [0.686, 7.208, 0.538], [1.914, 1.288, 6.755], [7.285, 0.416, 1.059], [8.797, 5.558, 4.158], [0.088, 2.516, 0.38], [4.244, 0.698, 2.378], [3.314, 10.785, 5.077], [4.055, 4.728, 2.828], [0.196, 4.472, 2.375], [4.695, 3.715, 10.59], [9.82, 0.448, 9.801], [4.342, 2.23, 8.147], [8.34, 9.447, 2.769], [4.742, 0.049, 10.203], [1.591, 9.619, 3.591], [10.02, 1.716, 6.859]], "Sn": [[3.195, 3.392, 9.37], [8.784, 1.698, 8.532], [0.173, 4.244, 9.942], [0.546, 0.559, 10.912], [8.395, 10.072, 10.755], [3.654, 9.854, 3.293], [5.139, 4.88, 1.175], [2.206, 5.049, 1.938], [0.706, 2.927, 6.525], [7.658, 2.269, 1.831], [10.559, 9.773, 2.749], [1.264, 0.141, 5.201], [8.16, 7.423, 3.444], [9.532, 9.309, 5.913], [10.837, 5.403, 4.141], [7.804, 4.5, 9.815], [3.989, 0.97, 6.649], [0.438, 2.439, 2.466], [5.375, 10.495, 1.037]]}}, "structure_relaxed_by_dft": {"cubic_cell_side_angstrom": 10.926, "positions_angstrom": {"Ge": [[8.353, 4.579, 5.66], [10.389, 6.471, 7.419], [4.99, 6.905, 4.634], [9.87, 7.087, 0.29], [7.157, 10.459, 3.663], [6.929, 10.336, 7.814], [3.139, 10.865, 9.564], [3.03, 5.433, 6.531]], "In": [[8.915, 1.583, 4.897], [1.597, 7.87, 4.958], [4.171, 8.36, 7.619], [2.585, 7.929, 0.083], [4.284, 2.647, 3.322], [7.32, 7.051, 7.066], [6.165, 7.417, 10.144], [5.706, 3.602, 6.872]], "O": [[0.169, 6.524, 5.802], [6.456, 8.701, 8.284], [3.53, 6.299, 0.985], [1.339, 3.385, 8.417], [3.745, 9.213, 1.369], [7.906, 10.57, 5.222], [8.02, 7.996, 5.328], [5.779, 0.099, 6.741], [9.55, 3.483, 8.925], [6.624, 9.049, 0.35], [3.639, 7.985, 4.145], [2.288, 1.438, 9.964], [7.631, 2.978, 5.656], [7.021, 1.269, 3.509], [9.472, 7.968, 7.508], [6.712, 5.286, 5.987], [7.285, 0.324, 9.32], [1.822, 4.411, 5.795], [6.732, 5.74, 0.416], [2.37, 2.987, 2.319], [3.931, 4.789, 7.897], [0.867, 2.014, 4.486], [8.035, 2.957, 0.066], [4.566, 2.478, 5.398], [5.457, 7.766, 6.117], [6.856, 5.979, 8.794], [10.274, 8.18, 4.012], [9.215, 6.908, 1.894], [4.225, 5.442, 5.239], [10.251, 10.838, 4.447], [7.149, 3.057, 8.36], [9.371, 2.229, 2.876], [1.956, 4.491, 10.77], [5.721, 9.621, 3.154], [8.824, 8.105, 10.206], [10.15, 3.895, 5.324], [0.762, 0.483, 1.984], [8.67, 10.468, 7.456], [0.478, 5.946, 8.688], [1.538, 6.306, 3.474], [2.624, 7.155, 6.768], [10.155, 9.85, 0.803], [4.137, 7.825, 9.596], [8.965, 5.425, 7.144], [6.052, 3.361, 2.24], [6.186, 6.76, 3.35], [0.658, 9.435, 6.216], [3.347, 10.29, 7.892], [9.535, 5.435, 10.574], [1.813, 9.888, 10.285], [0.682, 7.204, 0.56], [1.911, 1.292, 6.737], [7.282, 0.417, 1.056], [8.757, 5.548, 4.138], [0.085, 2.513, 0.372], [4.252, 0.7, 2.373], [3.311, 10.765, 5.055], [4.041, 4.739, 2.851], [0.187, 4.466, 2.36], [4.698, 3.718, 10.608], [9.803, 0.445, 9.769], [4.337, 2.227, 8.139], [8.324, 9.424, 2.768], [4.742, 0.026, 10.165], [1.591, 9.597, 3.571], [10.006, 1.699, 6.831]], "Sn": [[3.203, 3.398, 9.371], [8.761, 1.681, 8.497], [0.172, 4.225, 9.921], [0.548, 0.56, 10.878], [8.371, 10.041, 10.722], [3.649, 9.825, 3.281], [5.154, 4.904, 1.213], [2.206, 5.048, 1.93], [0.701, 2.925, 6.511], [7.639, 2.267, 1.825], [10.54, 9.728, 2.742], [1.264, 0.142, 5.185], [8.115, 7.403, 3.422], [9.51, 9.291, 5.911], [10.789, 5.423, 4.104], [7.781, 4.481, 9.776], [3.976, 0.976, 6.635], [0.444, 2.438, 2.455], [5.368, 10.473, 1.033]]}}, "run_times": ["r²SCAN response to a field in our DFT code, 4 runs (98 to 101 atoms): 26 to 33 s each on one H100."]}